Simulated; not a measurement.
{"formula": "La2Mg3Ag9", "space_group": "C222", "property": "plasma frequency and Fermi velocity", "method": {"name": "r²SCAN", "program": "The DFT code and BoltzTraP2 26.3.1", "known_error": "In our tests on 28 metals, its plasma frequencies missed the measured ones by 13% in the median and were mostly too high, most of all in the magnets Fe and FeSn, at 1.7 and 2.6 times the measured."}, "notes": ["BoltzTraP2 interpolated the bands from 2315 irreducible k-points. The sums over the Fermi surface are at 300 K, without spin–orbit coupling. The plasma frequency is Drude's, unscreened. All electrons are taken to have one mean free path λ, which isn't calculated. Correlations that make electrons heavier are left out."], "values": {"plasma_frequency_eV": 3.71, "rms_fermi_velocity_1e5_m_per_s": 4.84, "resistivity_times_mean_free_path_1e-16_ohm_m2": 19.0, "lowest_plasma_frequency_eV": 3.5, "highest_plasma_frequency_eV": 3.97, "resistivity_times_mean_free_path_along_best_axis_1e-16_ohm_m2": 16.2, "resistivity_times_mean_free_path_along_worst_axis_1e-16_ohm_m2": 22.2}, "structure": {"cell": {"a": 5.555, "b": 10.172, "c": 10.193}, "sites": [["La", "4k", 0.25, 0.25, 0.7469], ["Mg", "2a", 0, 0, 0], ["Mg", "2b", 0, 0.5, 0], ["Mg", "2c", 0.5, 0, 0.5], ["Ag", "2d", 0, 0, 0.5], ["Ag", "4k", 0.25, 0.25, 0.0548], ["Ag", "4k", 0.25, 0.25, 0.4417], ["Ag", "8l", 0.2498, 0.4436, 0.2486]], "relaxed_in": "r²SCAN", "starting_structure": "a calculated one from the Materials Project"}, "ground_state": {"method": "r²SCAN", "program": "dft", "energy_above_hull_meV_per_atom": 0, "magnetic_order": "none"}, "notes_on_the_results": {"notes": ["The plasma frequency is 3.97 eV along a, 3.64 along b and 3.50 along c, with a root mean square of 3.71. On their own k-mesh, these sums have 0.46 states per eV and atom at the Fermi level.", "The resistivity times λ is 16.2 × 10⁻¹⁶ Ω m² along a, 19.7 along b and 22.2 along c, with a harmonic mean of 19.0."]}, "run_times": {"this_property": ["r²SCAN single point with band energies, 10 runs (14 atoms, 180 k-points): from 15 s (bands at 60 k-points) to 2.0 min (bands at 1,157 k-points) on 16 vCPUs, summing to 11 min.", "BoltzTraP2, band interpolation and Boltzmann transport, 5 runs (14 atoms, 7 bands): from 4 s (60 irreducible k-points) to 31 s (2,315 irreducible k-points) on 4 vCPUs (AMD EPYC), summing to 57 s.", "Together these used 3.0 vCPU-hours."]}}